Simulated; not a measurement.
{"step": "CH3C(CH2)N* + O* → CH3C(CH)N* + OH*", "face": "W(110)", "about": "Part of a network of reactions for the thermal atomic layer deposition of W on itself. The slab was cut from the crystal at rev-vdW-DF2's lattice (a = 3.172 Å), and is 6.7 Å thick, with its lowest 50% of atoms held. In rev-vdW-DF2's tests of this slab with Cl, CO and an adatom, a finer k-mesh than the energies' moved an energy of adsorption by up to 0.04 eV (2.1%), a wider cell (where the site was the same) by 0.010 eV (0.5%), and more held layers by 0.02 eV (0.8%), where the percentages are of those energies' mean size.", "method": "Plane-wave PAW DFT in our DFT code. rev-vdW-DF2 made the structures and vibrations, from starts that learned potentials proposed, and r²SCAN+rVV10, optB88-vdW and RPBE are single points on those structures. optB88-vdW is close kin to rev-vdW-DF2, so their agreement shows little, and RPBE has no dispersion, so it binds large fragments too weakly. A star marks what is adsorbed. Each fragment is alone in its cell on a clean face, where a film that grows is crowded and rough. Energies are electronic, with no zero-point energy unless they say so. The slab is W64, with its lowest 32 atoms held, in a cell of 1.14 nm² by 25 Å, with a dipole correction. Its k-mesh is 3×3 for structures and 3×3 for energies, which are extrapolated from a Gaussian smearing of 0.2 eV. Each energy had a search for lower electronic states. rev-vdW-DF2's also tested for a magnet, and the other methods have spin only where it found one. Wavenumbers are with the slab held still, so by the reduced mass the stretch of a bond to one of its atoms is too low, by up to about half where that atom is much the lighter. Reactants and products are each at their lowest found, and apart, from runs that aren't among those timed here. Atoms count as bonded within 1.22 times the sum of their covalent radii plus 0.1 Å, and hollows of different stacking aren't told apart.", "search": "The learned potential PET-MAD began 18 scans and 40 guesses with the bonds half made, and refined the lowest, which it also tried at 24 other places. Another learned potential climbed from 32 copies of the lowest tops. DFT tried 2 of the lowest paths, and a lower one may exist. Moves between sites and conformers are taken to be faster than the step. One calculator jumped between all these structures, which is the likely cause of any warning on its trajectory's energy.", "known_errors": ["Against 15 barriers of small molecules on Ru, Rh, Ir and NiAl, derived from measurements (three are those of functionals that match molecular beams, one of them RPBE), the mean absolute error was 0.41 eV (46% of the mean size) in rev-vdW-DF2, 0.50 (55%) in r²SCAN+rVV10, 0.35 (39%) in optB88-vdW and 0.16 (18%) in RPBE. On average rev-vdW-DF2 put the 7 from the gas 0.56 eV (77%) too low, the 5 splittings on the surface 0.29 eV (31%) too low and the 3 recombinations 0.28 eV (22%) too high. In rev-vdW-DF2, 29 differences between them of over 0.2 eV (0.87 on average) were 58% off, and 86% had the right sign. So rev-vdW-DF2 missed our pass mark (0.2 eV and 25%, with differences under 50% off and 85% right in sign). RPBE met it. Trends between faces are barely tested. No measured case had a halogen, a precursor or a large ligand, or was on Mo or a silicide.", "A random 162 steps were searched again on PET-MAD alone, about three times as hard and from another seed. In rev-vdW-DF2 its top was over 0.1 eV lower (about 14% of a typical barrier) in 24, and that much higher in 11. Only 10 of the lower ones were converged saddles that lead to the products, and those were at most 0.5 eV lower.", "As a test of the program alone, VASP made r²SCAN+rVV10 single points on the same structures for 1099 steps of smaller fragments without spin. Its barriers differed from our DFT code's by a mean 0.004 eV (0.6% of their mean size), and by at most 0.03."], "outcome": "The top is a saddle that was converged on DFT's forces, with a negative curvature along its mode. DFT relaxations from its two sides gave the structures before and after it. Those could stop at 0.05 eV/Å, so either may be a shelf and no true minimum.", "top_above_the_reactants_eV": {"rev-vdW-DF2": 1.25, "r²SCAN+rVV10": 1.33, "optB88-vdW": 1.29, "RPBE": 1.31, "range": "0.08 eV, 6% of their mean size (0.08 eV without RPBE)"}, "reaction_energy_eV": {"rev-vdW-DF2": 0.75, "r²SCAN+rVV10": 0.77, "optB88-vdW": 0.73, "RPBE": 0.75, "range": "0.04 eV, 5% of their mean size (0.04 eV without RPBE)", "signs": "agree"}, "rates": {"about": "By transition-state theory, at kT/h over the highest in free energy of the top and the two sides, with no tunnelling, diffusion or count of equivalent paths. Where two fragments meet, a constant is per site, and is to be multiplied by both coverages. The adsorbate's atoms vibrate harmonically on a rigid slab, with imaginary modes and those under 50 cm⁻¹ raised to that, which understates the entropy of what is loosely bound.", "°C": [200, 300, 400], "forward": {"rev-vdW-DF2_zero_point_change_to_the_top_eV": -0.1, "rev-vdW-DF2_prefactor_over_the_top_at_300_°C_per_s": "8.6e+12", "log10_rate_constant_per_s": {"rev-vdW-DF2": [0.6, 2.8, 4.4], "r²SCAN+rVV10": [-0.2, 2.1, 3.8], "optB88-vdW": [0.3, 2.5, 4.1], "RPBE": [0.0, 2.3, 3.9], "range": [0.8, 0.7, 0.6], "range_without_RPBE": [0.8, 0.7, 0.6]}}, "backward": {"rev-vdW-DF2_zero_point_change_to_the_top_eV": -0.11, "rev-vdW-DF2_prefactor_over_the_top_at_300_°C_per_s": "3.5e+12", "log10_rate_constant_per_s": {"rev-vdW-DF2": [8.4, 9.1, 9.6], "r²SCAN+rVV10": [7.8, 8.6, 9.2], "optB88-vdW": [7.8, 8.7, 9.2], "RPBE": [7.7, 8.6, 9.2], "range": [0.7, 0.5, 0.4], "range_without_RPBE": [0.6, 0.5, 0.4]}}}, "in_rev-vdW-DF2": {"apart": {"CH3C(CH2)N*": "C to 2 W; H to 1 W; C to 1 W; N to 3 W", "O*": "O to 3 W", "CH3C(CH)N*": "C to 2 W; C to 1 W; N to 3 W", "OH*": "O to 3 W"}, "along_the_path": {"before": {"eV_against_the_top_on_the_structures_mesh": -0.92, "parting_C1–H2_Å": 1.12, "forming_H2–O10_Å": 2.19, "bonded": "C to 2 W; C to 1 W; N to 3 W; O to 3 W"}, "top": {"eV_against_the_top_on_the_structures_mesh": 0.0, "parting_C1–H2_Å": 1.51, "forming_H2–O10_Å": 1.2, "bonded": "C to 2 W; H to 1 W; C to 1 W; N to 3 W; O to 3 W"}, "after": {"eV_against_the_top_on_the_structures_mesh": -0.39, "parting_C1–H2_Å": 2.54, "forming_H2–O10_Å": 0.98, "bonded": "C to 2 W; C to 1 W; N to 3 W; O to 2 W"}}, "at_the_top": {"bonds_to_the_slab_Å": {"C1–W(s)": [2.23, 2.38], "H2–W(s)": [2.09], "C4–W(s)": [2.29], "N9–W(s)": [2.04, 2.1, 2.21], "O10–W(s)": [2.07, 2.09, 2.42]}, "own_bonds_Å": {"C1–C4": 1.44, "C4–C5": 1.5, "C4–N9": 1.39, "H2–O10": 1.2}, "bader_charge_e": -2.15, "bader_charges_e": {"C1": -0.57, "C4": 0.28, "C5": 0.04, "N9": -1.3, "O10": -1.13}, "work_function_eV": {"clean": 5.02, "with_it": 4.46}, "d_band_centre_of_the_bonded_atoms_when_clean_eV": 0.0, "largest_move_of_a_slab_atom_Å": 0.17, "wavenumbers_cm-1": "1290i 120 166 182 206 300 326 357 410 453 506 524 558 661 851 877 977 996 1066 1086 1241 1298 1351 1390 1420 1425 2925 2995 3024 3035", "structure_Å": "C1 0.00 0.00 1.93; H2 1.11 1.03 1.91; H3 0.09 -0.84 2.62; C4 -1.08 0.90 2.22; C5 -1.97 0.82 3.42; H6 -2.96 1.25 3.20; H7 -2.09 -0.22 3.76; H8 -1.53 1.41 4.24; N9 -1.21 1.95 1.32; O10 1.61 2.01 1.43; W(s) 1.27 0.03 0.09; W(s) -1.52 0.14 0.10; W(s) 0.25 2.79 0.07; W(s) -2.53 2.81 0.03; W(s) 3.04 2.71 0.07"}}, "run_times": ["a search for a fragment's poses with the learned potential PET-MAD (73 atoms): 417 s on 16 vCPUs (Intel Xeon).", "a search for a step's saddles with the learned potential PET-MAD (74 atoms): 416 s on 16 vCPUs (Intel Xeon).", "rev-vdW-DF2 search for a saddle and its ends in our DFT code, with the learned potential PET-MAD choosing the steps (74 atoms): 859 s on 16 vCPUs (AMD EPYC).", "rev-vdW-DF2 relaxation of a slab in our DFT code (64 atoms): 78 s on 16 vCPUs (Intel Xeon).", "rev-vdW-DF2 single point on a slab in our DFT code, with a search for lower electronic states, 3 runs (64 to 74 atoms): 122 to 631 s each on 16 vCPUs (AMD EPYC, Intel Xeon).", "r²SCAN+rVV10 single point on a slab in our DFT code, with a search for lower electronic states, 2 runs (64 to 74 atoms): 151 to 183 s each on 16 vCPUs (AMD EPYC).", "optB88-vdW single point on a slab in our DFT code, with a search for lower electronic states, 2 runs (64 to 74 atoms): 45 to 53 s each on 16 vCPUs (AMD EPYC).", "RPBE single point on a slab in our DFT code, with a search for lower electronic states, 2 runs (64 to 74 atoms): 29 to 53 s each on 16 vCPUs (AMD EPYC).", "searches for saddles and their ends with a learned potential, and not DFT (74 atoms): 10 s on one shared H100.", "rev-vdW-DF2 force constants of an adsorbate by finite differences in our DFT code, 2 runs (74 atoms): 933 to 1,147 s each on 16 vCPUs (AMD EPYC)."]}